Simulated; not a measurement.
{"formula": "La2Ti3O9", "space_group": "P-1", "property": "Seebeck coefficient against doping and temperature", "of": {"carriers": "holes"}, "method": {"name": "Boltzmann equation at a constant relaxation time, on r²SCAN's bands with spin–orbit coupling", "program": "The DFT code and BoltzTraP2 26.3.1", "known_error": "In our only tests with gaps over 1 eV in r²SCAN, on three oxides and TiCoSb, whose gaps reach 2.2 eV, it fell short of all 14 measured coefficients, typically by a third."}, "notes": ["BoltzTraP2 interpolated the bands from 174 k-points that symmetry leaves distinct, and misses further points near the edges by about 2 meV.", "Each mass is that of one parabolic band with as many holes and the same conductivity or Seebeck coefficient.", "The values without an axis are for grains of all orientations side by side. In so low a symmetry the axes are the conductivity's principal ones, which are found anew at each doping and temperature.", "While one sign of carrier conducts, the coefficient depends on how the relaxation time changes with energy, and not on its length. The second set of values has scattering in proportion to the density of states, which in doped crystals missed measurements by more, nearly always falling short, and sometimes had the wrong sign.", "Doping only moves the Fermi level in the static crystal's bands, which is crude at 10²¹ per cm³. Phonon drag and polarons are left out, and whether the crystal can be so doped or so heated isn't calculated.", "The remaining notes are on the crystal's structure and ground state.", "In a wide-gap oxide of Ti, V, Nb, Ta, Mo or W, the gap in r²SCAN is typically 0 to 15% below the measured edge of absorption, by our tests."], "caution": "Some of these results are doubtful; see the notes after them.", "values": {"net_doping_per_cm3": [1e+18, 1e+19, 1e+20, 1e+21], "seebeck_coefficient_microvolt_per_K": {"300 K": [694, 496, 298, 108], "600 K": [762, 563, 365, 171], "900 K": [807, 609, 411, 216]}, "seebeck_coefficient_with_scattering_by_density_of_states_microvolt_per_K": {"300 K": [651, 452, 255, 63], "600 K": [722, 523, 325, 131], "900 K": [768, 570, 371, 176]}, "seebeck_coefficient_by_axis_microvolt_per_K": {"best conducting": {"300 K": [674, 475, 277, 83], "600 K": [737, 539, 341, 151], "900 K": [794, 596, 399, 213]}, "second": {"300 K": [719, 521, 323, 127], "600 K": [776, 578, 379, 175], "900 K": [806, 608, 408, 202]}, "third": {"300 K": [775, 577, 382, 189], "600 K": [830, 632, 433, 232], "900 K": [856, 658, 460, 260]}}, "conductivity_over_relaxation_time_1e18_per_ohm_m_s": {"300 K": [0.0062, 0.062, 0.61, 5.0], "600 K": [0.0038, 0.038, 0.38, 3.2], "900 K": [0.0027, 0.027, 0.26, 2.4]}, "conductivity_over_relaxation_time_by_axis_1e18_per_ohm_m_s": {"best conducting": {"300 K": [0.012, 0.12, 1.1, 8.0], "600 K": [0.006, 0.06, 0.58, 4.7], "900 K": [0.0038, 0.038, 0.37, 3.3]}, "second": {"300 K": [0.006, 0.06, 0.6, 5.7], "600 K": [0.0044, 0.044, 0.43, 3.8], "900 K": [0.0031, 0.031, 0.31, 2.8]}, "third": {"300 K": [0.001, 0.01, 0.1, 1.3], "600 K": [0.0012, 0.012, 0.12, 1.2], "900 K": [0.0011, 0.011, 0.11, 1.1]}}, "fermi_level_below_the_valence_band_top_eV": {"300 K": [-0.16, -0.1, -0.03, 0.04], "600 K": [-0.37, -0.25, -0.13, 0.0], "900 K": [-0.6, -0.42, -0.24, -0.05]}, "conductivity_mass_in_electron_masses": {"300 K": [4.5, 4.5, 4.6, 5.7], "600 K": [7.3, 7.4, 7.5, 8.7], "900 K": [11, 11, 11, 12]}, "seebeck_mass_in_electron_masses": {"300 K": [4.7, 4.7, 4.7, 4.0], "600 K": [4.0, 4.0, 4.0, 3.7], "900 K": [3.8, 3.8, 3.8, 3.7]}, "highest_power_factor_over_relaxation_time_1e10_W_per_m_K2_s": {"300 K": 7.6, "600 K": 9.6, "900 K": 11}, "doping_at_that_power_factor_per_cm3": {"300 K": 4e+20, "600 K": 8e+20, "900 K": 1e+21}, "seebeck_coefficient_at_that_power_factor_microvolt_per_K": {"300 K": 179, "600 K": 189, "900 K": 216}, "gap_of_these_bands_eV": 3.07}, "structure": {"cell": {"a": 5.839, "b": 7.977, "c": 8.858, "alpha": 108.43, "beta": 107.52, "gamma": 90.92}, "sites": [["La", "2i", 0.1206, 0.1924, 0.2147], ["La", "2i", 0.1937, 0.8171, 0.4193], ["Ti", "2i", 0.2378, 0.5218, 0.0058], ["Ti", "2i", 0.343, 0.4946, 0.6566], ["Ti", "2i", 0.424, 0.078, 0.8505], ["O", "2i", 0.005, 0.6703, 0.0555], ["O", "2i", 0.1191, 0.0055, 0.6908], ["O", "2i", 0.1572, 0.5655, 0.7953], ["O", "2i", 0.1448, 0.3072, 0.4988], ["O", "2i", 0.286, 0.9958, 0.0018], ["O", "2i", 0.3457, 0.5408, 0.2395], ["O", "2i", 0.4222, 0.6771, 0.6017], ["O", "2i", 0.4217, 0.9757, 0.3115], ["O", "2i", 0.4449, 0.3241, 0.9324]], "relaxed_in": "r²SCAN", "starting_structure": "a calculated one from the Materials Project"}, "ground_state": {"method": "r²SCAN", "program": "dft", "energy_above_hull_meV_per_atom": 46, "magnetic_order": "none"}, "notes_on_the_results": {"notes": ["The bands have a gap of 3.07 eV, against a gap of 3.07 eV without spin–orbit coupling. r²SCAN puts empty f bands too low and filled ones too high, so these results would be unreliable if the narrow f bands of La lay near a band edge, which this calculation doesn't tell.", "Within 0.3 eV of their top, the valence bands have maxima at the zone-boundary point k = (0, 0, 0.5) (one valley), at a point near k = (0.4, −0.19, 0.27) (2 valleys, 0.05 eV lower), at a point near k = (0.42, 0.17, −0.15) (2 valleys, 0.14 eV lower), at Γ (one valley, 0.14 eV lower) and further off at other points. Here k is in the reciprocal axes of the conventional cell. Valleys with a barrier of under 15 meV between them count as one.", "The highest power factor is sought among the dopings of 10¹⁷ to 10²¹ per cm³ that give the coefficient the carriers' own sign, and leave the Fermi level within 0.5 eV of the gap. At 900 K it is still rising at one of those limits.", "The remaining notes are on the crystal's structure and ground state.", "Another structure of this formula, one from the Materials Project in space group C2, lies 16 meV per atom below the crystal."]}, "run_times": {"this_property": ["r²SCAN+SOC single point with band energies, 2 runs (28 atoms, 36 k-points): 58 s (bands at 58 k-points) and 1.9 min (bands at 148 k-points) on 16 vCPUs (AMD EPYC).", "BoltzTraP2, band interpolation and Boltzmann transport (28 atoms, 24 bands, 174 irreducible k-points): 6 s on 4 vCPUs (Intel Xeon).", "BoltzTraP2, band interpolation and search for valleys (28 atoms, 24 bands, 174 irreducible k-points): 2 s on 4 vCPUs (AMD EPYC).", "Together these used 47 vCPU-minutes."]}}